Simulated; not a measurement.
{"formula": "RbK2Tl2Cl5", "space_group": "Immm", "property": "electric field gradients and quadrupole couplings", "method": {"name": "r²SCAN+rVV10", "program": "dft", "known_error": "In our tests on 74 crystals, 83 quadrupole couplings of various elements lay typically 10% from the measured ones, and within 25% four times in five, though small ones can be far off."}, "notes": ["The gradients are for atoms at rest. Vzz is the tensor's principal value of largest size. A coupling is the size of eQVzz/h, for the isotope's tabulated quadrupole moment Q (Stone, IAEA, INDC(NDS)-0833, 2021). A site's number counts its element's sites in the structure's order.", "Spin–orbit coupling is left out, which can move the gradients at and beside Tl. In our tests it moved some heavy elements' by next to nothing, and Bi's in Bi₂Se₃ by over half.", "We haven't compared a gradient at Tl with measurement, so the known error doesn't cover it.", "The remaining notes are on the crystal's structure and ground state.", "Without spin–orbit coupling, the gap in r²SCAN+rVV10 of a halide of Tl or Pb is typically about 10% too narrow.", "With spin–orbit coupling a gap in r²SCAN+rVV10 is usually too narrow, so it needn't be nearer the real one than the gap without."], "caution": "Some of these results are doubtful; see the notes after them.", "structure": {"cell": {"a": 4.466, "b": 6.347, "c": 22.547}, "sites": [["Rb", "2a", 0, 0, 0], ["K", "4i", 0, 0, 0.2009], ["Tl", "4i", 0, 0, 0.3978], ["Cl", "2d", 0.5, 0, 0.5], ["Cl", "4j", 0.5, 0, 0.1051], ["Cl", "4j", 0.5, 0, 0.297]], "relaxed_in": "r²SCAN+rVV10", "starting_structure": "a calculated one, made by putting other elements into a structure from the Materials Project or the Crystallography Open Database and relaxing it with the learned potential PET-OMat"}, "values": {"sites": {"Rb": {"Vzz_1e21_V_per_m2": 1.53, "asymmetry": 0.82, "isotope": "87Rb", "quadrupole_coupling_size_MHz": 4.93, "highest_NQR_line_MHz": 2.73}, "K": {"Vzz_1e21_V_per_m2": 0.41, "asymmetry": 0.71, "isotope": "39K", "quadrupole_coupling_size_MHz": 0.605, "highest_NQR_line_MHz": 0.327}, "Tl": {"Vzz_1e21_V_per_m2": -1.33, "asymmetry": 0.74}, "Cl1": {"Vzz_1e21_V_per_m2": -2.77, "asymmetry": 0.15, "Vzz_axis": "along b (towards a neighbouring Rb)", "isotope": "35Cl", "quadrupole_coupling_size_MHz": 5.47, "highest_NQR_line_MHz": 2.75}, "Cl2": {"Vzz_1e21_V_per_m2": 2.52, "asymmetry": 0.01, "Vzz_axis": "along b (towards a neighbouring Tl)", "isotope": "35Cl", "quadrupole_coupling_size_MHz": 4.99, "highest_NQR_line_MHz": 2.49}, "Cl3": {"Vzz_1e21_V_per_m2": -0.92, "asymmetry": 0.13, "Vzz_axis": "along b (towards a neighbouring K)", "isotope": "35Cl", "quadrupole_coupling_size_MHz": 1.82, "highest_NQR_line_MHz": 0.911}}}, "ground_state": {"method": "r²SCAN+rVV10", "program": "dft", "energy_above_hull_meV_per_atom": 16, "magnetic_order": "none"}, "notes_on_the_results": {"notes": ["By Löwdin's projections, Cl1's p orbital along the axis of Vzz holds 1.92 electrons, and the two across it 1.82 each on average; Cl2's p orbital along the axis of Vzz holds 1.82 electrons, and the two across it 1.93 each on average; Cl3's p orbital along the axis of Vzz holds 1.93 electrons, and the two across it 1.87 each on average. These counts move charge from anions to cations, so they compare only between sites with like neighbours, and to about 0.03 electron. In our tests an imbalance of under 0.2 electron followed the gradient poorly.", "Where the asymmetry is near 1, Vzz's sign and axis say little."]}, "run_times": {"this_property": ["r²SCAN+rVV10 single point with electric field gradients (10 atoms, 120 k-points): 26 s on 4 vCPUs (Intel Xeon).", "r²SCAN+rVV10 single point (10 atoms, 120 k-points): 50 s on 4 vCPUs (Intel Xeon).", "Together these used 5.1 vCPU-minutes."]}}